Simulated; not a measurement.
{"formula": "ZnAs2O4", "space_group": "P4_2/mbc", "property": "relaxed structure and formation energy", "method": {"name": "r²SCAN", "program": "dft", "known_error": "On oxides and halides in our tests, it missed measured formation enthalpies by 0.07 eV per atom and volumes by 1% on average. Its competing phases and elements may have used any of our builds. Put on one zero, their energies agreed within 0.13 meV per atom in nine of ten, but about one magnetic run in fifty ended in another state."}, "notes": ["A learned potential took the relaxation's first steps, and DFT finished it. No distortion of lower symmetry was looked for, except any that an order of spins or orbitals brings, so the crystal may be unstable against one.", "The hull is built from a list of measured and predicted phases of these elements, in the same method. Most of those were relaxed by a learned potential and then loosely by DFT, which in a few left the potential's cell as it was.", "A label such as O1 counts that element's sites, in the structure's order.", "The formation energy is relative to hcp Zn, black As (not its usual form) and O₂ molecules.", "The gap in r²SCAN is typically 20 to 30% too narrow, by our tests."], "caution": "Some of these results are doubtful; see the notes after them.", "structure": {"cell": {"a": 8.404, "c": 5.656}, "sites": [["Zn", "4d", 0, 0.5, 0.25], ["As", "8h", 0.1698, 0.1911, 0], ["O", "8g", 0.1871, 0.6871, 0.25], ["O", "8h", 0.137, 0.3955, 0]], "relaxed_in": "r²SCAN", "before_relaxation": {"source": "a calculated one from the Alexandria database", "space_group": "P4_2/mbc", "cell": {"a": 8.56, "c": 5.803}, "sites": [["Zn", "4d", 0, 0.5, 0.25], ["As", "8h", 0.1703, 0.1935, 0], ["O", "8g", 0.1885, 0.6885, 0.25], ["O", "8h", 0.136, 0.3977, 0]]}}, "values": {"formation_energy_eV_per_atom": -1.383, "energy_above_hull_meV_per_atom": 20, "cohesive_energy_eV_per_atom": 4.04, "band_gap_eV": 3.37, "gap_is_direct": false, "least_direct_gap_eV": 3.45, "density_g_per_cm3": 4.64, "volume_Å3_per_atom": 14.27, "magnetic_order": "none", "dimensions_of_bonding": 3, "is_polar": false, "nearest_neighbours_Å": {"As–O": 1.74, "Zn–O": 2.02}, "neighbours": {"Zn": "6 O (4 at 2.02 and 2 at 2.22 Å) [ZnO₆ octahedron, angles 85 to 95°]", "As": "3 O (1 at 1.74 and 2 at 1.86 Å) [AsO₃ trigonal pyramid]", "O1": "2 As at 1.86 Å (124° apart) and 1 Zn at 2.22 Å", "O2": "1 As at 1.74 Å and 2 Zn at 2.02 Å"}, "shortest_distances_of_other_pairs_Å": {"Zn–Zn": 2.83}, "lowest_mixture_of_other_formulas": [{"formula": "Zn3As2O6", "space_group": "Pbam", "share_of_atoms": 0.524, "formation_energy_eV_per_atom": -1.516, "structure_is_from": "the Materials Project"}, {"formula": "As2O3", "space_group": "P2_1/c", "share_of_atoms": 0.476, "formation_energy_eV_per_atom": -1.265, "structure_is_from": "the Materials Project"}], "energy_above_that_mixture_meV_per_atom": 13}, "measured": ["Measured on ZnAs2O4 (leiteite, P21/c): density 4.62 g/cm³ (single crystal).", "Measured on ZnAs2O4 (P21/c): volume 14.33 Å³/atom (diffraction)."], "notes_on_the_results": {"notes": ["Through its 6 O, Zn shares edges with 2 Zn, and corners with 8 As. Through its 3 O, As shares corners with 4 Zn and 2 As (As–O–As 124°).", "The crystal lies 20 meV per atom above another structure of this formula, a measured one (COD 9001071) in space group P2_1/c. That structure has a formation energy of −1.404 eV per atom and 14.6 Å³ per atom, and is listed with 28 atoms in its primitive cell. On its own mesh of k-points, that structure's gap is 4.0 eV in r²SCAN.", "The relaxed crystal is itself among the listed phases, one built by analogy with a form of ZnSb₂O₄.", "No moments survive from a start with parallel spins.", "The band gap is indirect, from M to Γ. The least direct gap lies at Γ."]}, "run_times": {"relaxation_and_ground_state": ["The learned potential PET-MAD, first guess at the structure, which DFT may not use (28 atoms): 16 s on 4 vCPUs (AMD EPYC).", "r²SCAN single point (28 atoms, 24 k-points, spin-polarised): 20 s on 4 vCPUs (AMD EPYC).", "r²SCAN single point (28 atoms, 175 k-points): 10 s on 16 vCPUs (AMD EPYC).", "r²SCAN relaxation (28 atoms, 24 k-points, 6 steps): 12 s on 16 vCPUs (AMD EPYC).", "r²SCAN single point with band energies (28 atoms, 24 k-points, bands at 25 k-points): 11 s on 16 vCPUs (AMD EPYC).", "r²SCAN single point with band energies (28 atoms, 24 k-points, bands at 6 k-points): 15 s on 4 vCPUs (AMD EPYC).", "Together these used 12 vCPU-minutes."]}}